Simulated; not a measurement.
{"formula": "Na3TeCl7", "space_group": "Cm", "property": "spin–orbit splittings at the band edges", "method": {"name": "r²SCAN with spin–orbit coupling", "program": "dft", "known_error": "In our tests on 11 semiconductors with no atom heavier than tellurium, r²SCAN's split-off energies were typically 5% under the measured ones (in Carrier and Wei, arXiv:cond-mat/0403409), while its gaps are usually too narrow, and its spin splittings have had only one test against measurement (Sakano et al., arXiv:1205.3005)."}, "notes": ["The bands, and so the gap, were made self-consistent with spin–orbit coupling, with no atom moved.", "Coordinates of k are in the reciprocal axes of the conventional cell.", "The remaining notes are on the crystal's structure and ground state.", "The gap of a halide in r²SCAN+rVV10 is typically 25 to 35% too narrow, by our tests.", "With spin–orbit coupling a gap in r²SCAN+rVV10 is usually too narrow, so it needn't be nearer the real one than the gap without."], "caution": "The crystal's structure or ground state is in some doubt; see the notes after the results.", "structure": {"cell": {"a": 9.919, "b": 9.679, "c": 6.362, "beta": 100.92}, "sites": [["Na", "2a", 0, 0, 0], ["Na", "4b", 0.2051, 0.241, 0.539], ["Te", "2a", 0.6146, 0, -0.0309], ["Cl", "2a", 0.115, 0, 0.4075], ["Cl", "2a", 0.4753, 0, 0.2442], ["Cl", "2a", 0.7759, 0, 0.6755], ["Cl", "4b", -0.0165, 0.2891, 0.7563], ["Cl", "4b", 0.2757, 0.3203, 0.1521]], "relaxed_in": "r²SCAN+rVV10", "starting_structure": "a calculated one from the Alexandria database"}, "values": {"r²SCAN_gap_without_the_coupling_eV": 3.14, "r²SCAN_gap_with_the_coupling_eV": 2.85, "valence_top_at": "near k = (0.83, 0, 0.02)", "conduction_bottom_at": "near k = (0, 0.08, 0.5)", "valence_spin_splitting_meV": 6, "valence_spin_splitting_coefficient_α_eV_Å": "under 0.05", "conduction_spin_splitting_meV": 26, "conduction_spin_splitting_coefficient_α_eV_Å": 0.24}, "ground_state": {"method": "r²SCAN+rVV10", "program": "dft", "energy_above_hull_meV_per_atom": 72, "magnetic_order": "none"}, "notes_on_the_results": {"notes": ["Without the coupling, the conduction edge at the zone-boundary point k = (0, 0, 0.5) has three levels within 627 meV. With it, the second pair of levels there lies 537 meV higher than the first, and the third 1000 meV higher. The closest fit to one threefold level has a split-off energy of 641 meV. That doesn't count as a value, since levels so far apart may be unrelated, and fit by chance.", "Without the coupling, the valence edge isn't a threefold level that lies clear of the other bands, so it gets no split-off energy.", "Spins at the valence edge: the band's two branches lie 5.8 meV apart. The edge lies 0.106 Å⁻¹ from the zone-boundary point k = (1, 0, 0), where time reversal makes them meet, and 3.1 meV higher than the band there. Near that point they have no splitting that is linear in k, or one with a coefficient under 0.05 eV Å. The fit gives about 0.032, which is too small to be resolved here.", "Spins at the conduction edge: the band's two branches lie 26 meV apart. The edge lies 0.054 Å⁻¹ from the zone-boundary point k = (0, 0, 0.5), where time reversal makes them meet, and 5.5 meV lower than the band there. Near that point they part by 2αk, with a linear coefficient α of 0.24 eV Å along [0 1 0], 0.08 roughly along [1 0 3], and next to nothing at right angles to both. The spins keep mostly to one axis, roughly along [2 0 −3]. Their component along it makes up 99% of their squared length, with each direction of k weighted by its splitting squared. But the spin–orbit field that splits the branches keeps less to one axis than the spins do, since they follow it more fully along some axes than along others. The field's share, which is the largest α² over the sum of α² along α's three principal axes, is 91%, and counts as the overall share. Rashba's pattern makes up 45% of the spins' squared length, with the same weights.", "The remaining notes are on the crystal's structure and ground state.", "The crystal's relaxation moved far from the starting structure."]}, "run_times": {"this_property": ["r²SCAN single point, 2 runs (11 atoms): 13 s (36 k-points) and 28 s (147 k-points) on 4 vCPUs.", "r²SCAN single point with band energies (11 atoms, 36 k-points, bands at 88 k-points): 12 s on 16 vCPUs (Intel Xeon).", "r²SCAN single point with band energies (11 atoms, 36 k-points, bands at 35 k-points): 23 s on 4 vCPUs (Intel Xeon).", "r²SCAN+SOC single point with band energies (11 atoms, 36 k-points, with a search for the band edges over many further k-points): 49 s on 16 vCPUs (Intel Xeon).", "Together these used 21 vCPU-minutes."]}}